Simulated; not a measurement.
{"series": "Zn on Si in SiGe", "what_changes": "the dopant's concentration, and with it the shape of its ordered array", "about": "These values are gathered from the members' own records, and the series may have further members that aren't given here. A pair of members is compared in the methods that have both. The methods disagree on it if two put it in opposite orders, each by more than any stated margin, and it's otherwise too close to tell if one is within that margin. Signs are counted likewise. A percentage is null where the mean size is within the margin. Agreement between methods doesn't show that they're right.", "quantities": [{"quantity": "free electrons for each dopant, with holes negative", "methods_and_checks": ["Plane-wave PAW calculations in VASP 6.6.1 (our patched build) of ordered supercells with the undoped lattice, on r²SCAN's structures (with rVV10 in a layered host), with no spin–orbit coupling. Our own script unfolds their bands onto the host's."], "members": [{"member": "1.56% of the Si sites (3.7×10²⁰ cm⁻³)", "r²SCAN": -2.0, "TASK": -2.0, "LAK": -2.0}, {"member": "3.12% of the Si sites (7.3×10²⁰ cm⁻³)", "note": "In HSE06, r²SCAN, TASK and LAK its effect on the Fermi level is uncertain. In HSE06, r²SCAN, TASK and LAK it mixes so much with the band that its mass is rough.", "HSE06": -2.0, "r²SCAN": -2.0, "TASK": -2.0, "LAK": -2.0}, {"member": "6.25% of the Si sites (1.5×10²¹ cm⁻³)", "note": "In LAK its effect on the Fermi level is uncertain. In LAK it mixes so much with the band that its mass is rough.", "HSE06": -2.0, "r²SCAN": -2.0, "TASK": -2.0, "LAK": -2.0}], "agreement": {"margin": 0.15, "all methods": {"on_each_member's_sign": {"agree": 3, "disagree": 0}, "on_each_pair's_order": {"agree": 0, "disagree": 0, "too_close_to_tell": 3}}, "TASK against r²SCAN": {"on_each_member's_sign": {"agree": 3, "disagree": 0}, "on_each_pair's_order": {"agree": 0, "disagree": 0, "too_close_to_tell": 3}, "mean_difference": 0.0, "mean_absolute_difference_as_percent_of_the_mean_size": 0.0, "mean_absolute_difference_in_changes_between_members_as_percent_of_their_mean_size": null}, "LAK against r²SCAN": {"on_each_member's_sign": {"agree": 3, "disagree": 0}, "on_each_pair's_order": {"agree": 0, "disagree": 0, "too_close_to_tell": 3}, "mean_difference": 0.0, "mean_absolute_difference_as_percent_of_the_mean_size": 0.0, "mean_absolute_difference_in_changes_between_members_as_percent_of_their_mean_size": null}, "HSE06 against r²SCAN": {"on_each_member's_sign": {"agree": 2, "disagree": 0}, "on_each_pair's_order": {"agree": 0, "disagree": 0, "too_close_to_tell": 1}, "mean_difference": 0.0, "mean_absolute_difference_as_percent_of_the_mean_size": 0.0, "mean_absolute_difference_in_changes_between_members_as_percent_of_their_mean_size": null}}}, {"quantity": "the change in the gap between the host's band edges, at the undoped lattice, in eV", "methods_and_checks": ["Plane-wave PAW calculations in VASP 6.6.1 (our patched build) of ordered supercells with the undoped lattice, on r²SCAN's structures (with rVV10 in a layered host), with no spin–orbit coupling. Our own script unfolds their bands onto the host's. None of these functionals has the carriers' dynamical screening, which narrows a real doped crystal's gap, and only the hybrid has part of their exchange. The gap's narrowing by carriers missed our check: for Si in β-Ga₂O₃ and Zn in GaAs, HSE06 gave only about 12% of that inferred from measurements, and the meta-GGAs about 5%. For 11 isovalent dopants in tetrahedral hosts and In₂O₃, HSE06's change of gap, with the lattice free, always had the measured sign, and a median error of 0.02 eV, or 18% (15 to 34% in the meta-GGAs). It missed our check on the differences between one host's dopants. The array's shape matters. For 147 dopants in two shapes of cell, scaled to one concentration, r²SCAN's change of gap differed by a median of 0.012 eV (28% of it), and for one in ten by over 0.04 eV, or more than its own size. The edges are the host's own, at Γ and at 0.83 of the way from Γ to X, and each is the mean of any states that the dopant splits, at one k-point of the cell. Its own states, a split-off one or another valley may lie further into the gap."], "members": [{"member": "1.56% of the Si sites (3.7×10²⁰ cm⁻³)", "r²SCAN": -0.147, "TASK": -0.157, "LAK": -0.176}, {"member": "3.12% of the Si sites (7.3×10²⁰ cm⁻³)", "note": "In HSE06, r²SCAN, TASK and LAK its effect on the Fermi level is uncertain. In HSE06, r²SCAN, TASK and LAK it mixes so much with the band that its mass is rough.", "HSE06": -0.233, "r²SCAN": -0.173, "TASK": -0.188, "LAK": -0.207}, {"member": "6.25% of the Si sites (1.5×10²¹ cm⁻³)", "note": "In LAK its effect on the Fermi level is uncertain. In LAK it mixes so much with the band that its mass is rough.", "HSE06": -0.298, "r²SCAN": -0.227, "TASK": -0.249, "LAK": -0.273}], "agreement": {"margin": 0.01, "all methods": {"on_each_member's_sign": {"agree": 3, "disagree": 0}, "on_each_pair's_order": {"agree": 3, "disagree": 0}}, "TASK against r²SCAN": {"on_each_member's_sign": {"agree": 3, "disagree": 0}, "on_each_pair's_order": {"agree": 3, "disagree": 0}, "mean_difference": -0.0157, "mean_absolute_difference_as_percent_of_the_mean_size": 8.6, "mean_absolute_difference_in_changes_between_members_as_percent_of_their_mean_size": 15.0}, "LAK against r²SCAN": {"on_each_member's_sign": {"agree": 3, "disagree": 0}, "on_each_pair's_order": {"agree": 3, "disagree": 0}, "mean_difference": -0.0363, "mean_absolute_difference_as_percent_of_the_mean_size": 19.9, "mean_absolute_difference_in_changes_between_members_as_percent_of_their_mean_size": 21.3}, "HSE06 against r²SCAN": {"on_each_member's_sign": {"agree": 2, "disagree": 0}, "on_each_pair's_order": {"agree": 1, "disagree": 0}, "mean_difference": -0.0655, "mean_absolute_difference_as_percent_of_the_mean_size": 32.8, "mean_absolute_difference_in_changes_between_members_as_percent_of_their_mean_size": 20.4}}}, {"quantity": "the change in the gap once the lattice is free, in eV", "methods_and_checks": ["Plane-wave PAW calculations in VASP 6.6.1 (our patched build) of ordered supercells with the undoped lattice, on r²SCAN's structures (with rVV10 in a layered host), with no spin–orbit coupling. Our own script unfolds their bands onto the host's. None of these functionals has the carriers' dynamical screening, which narrows a real doped crystal's gap, and only the hybrid has part of their exchange. The gap's narrowing by carriers missed our check: for Si in β-Ga₂O₃ and Zn in GaAs, HSE06 gave only about 12% of that inferred from measurements, and the meta-GGAs about 5%. For 11 isovalent dopants in tetrahedral hosts and In₂O₃, HSE06's change of gap, with the lattice free, always had the measured sign, and a median error of 0.02 eV, or 18% (15 to 34% in the meta-GGAs). It missed our check on the differences between one host's dopants. The array's shape matters. For 147 dopants in two shapes of cell, scaled to one concentration, r²SCAN's change of gap differed by a median of 0.012 eV (28% of it), and for one in ten by over 0.04 eV, or more than its own size. The edges are the host's own, at Γ and at 0.83 of the way from Γ to X, and each is the mean of any states that the dopant splits, at one k-point of the cell. Its own states, a split-off one or another valley may lie further into the gap. To that is added the undoped host's change of gap, in r²SCAN, under the strain that would free the doped cell."], "members": [{"member": "1.56% of the Si sites (3.7×10²⁰ cm⁻³)", "r²SCAN": -0.146, "TASK": -0.157, "LAK": -0.175}, {"member": "3.12% of the Si sites (7.3×10²⁰ cm⁻³)", "note": "In HSE06, r²SCAN, TASK and LAK its effect on the Fermi level is uncertain. In HSE06, r²SCAN, TASK and LAK it mixes so much with the band that its mass is rough.", "HSE06": -0.231, "r²SCAN": -0.171, "TASK": -0.187, "LAK": -0.205}, {"member": "6.25% of the Si sites (1.5×10²¹ cm⁻³)", "note": "In LAK its effect on the Fermi level is uncertain. In LAK it mixes so much with the band that its mass is rough.", "HSE06": -0.294, "r²SCAN": -0.223, "TASK": -0.245, "LAK": -0.269}], "agreement": {"margin": 0.01, "all methods": {"on_each_member's_sign": {"agree": 3, "disagree": 0}, "on_each_pair's_order": {"agree": 3, "disagree": 0}}, "TASK against r²SCAN": {"on_each_member's_sign": {"agree": 3, "disagree": 0}, "on_each_pair's_order": {"agree": 3, "disagree": 0}, "mean_difference": -0.0163, "mean_absolute_difference_as_percent_of_the_mean_size": 9.1, "mean_absolute_difference_in_changes_between_members_as_percent_of_their_mean_size": 14.3}, "LAK against r²SCAN": {"on_each_member's_sign": {"agree": 3, "disagree": 0}, "on_each_pair's_order": {"agree": 3, "disagree": 0}, "mean_difference": -0.0363, "mean_absolute_difference_as_percent_of_the_mean_size": 20.2, "mean_absolute_difference_in_changes_between_members_as_percent_of_their_mean_size": 22.1}, "HSE06 against r²SCAN": {"on_each_member's_sign": {"agree": 2, "disagree": 0}, "on_each_pair's_order": {"agree": 1, "disagree": 0}, "mean_difference": -0.0655, "mean_absolute_difference_as_percent_of_the_mean_size": 33.2, "mean_absolute_difference_in_changes_between_members_as_percent_of_their_mean_size": 21.2}}}, {"quantity": "the lattice's mean linear strain over the dopants' density, in Å³", "methods_and_checks": ["r²SCAN in VASP 6.6.1 (our patched build): the stress of an ordered supercell, relaxed at the undoped lattice, over the host's stiffness. Against measured lattices, for 17 dopants in Si, Ge, diamond, GaAs, GaSb and two oxides, the median error in the strain over the dopants' density was 0.25 Å³, or 9%, with every sign right, which passed our check. In those oxides, Nb's in SrTiO₃ was 1% too large, and Sn's in In₂O₃ 37% too small. It has no layered host."], "members": [{"member": "1.56% of the Si sites (3.7×10²⁰ cm⁻³)", "r²SCAN": 0.55}, {"member": "3.12% of the Si sites (7.3×10²⁰ cm⁻³)", "note": "In HSE06, r²SCAN, TASK and LAK its effect on the Fermi level is uncertain. In HSE06, r²SCAN, TASK and LAK it mixes so much with the band that its mass is rough.", "r²SCAN": 0.57}, {"member": "6.25% of the Si sites (1.5×10²¹ cm⁻³)", "note": "In LAK its effect on the Fermi level is uncertain. In LAK it mixes so much with the band that its mass is rough.", "r²SCAN": 0.59}]}, {"quantity": "the Fermi level's depth into the valence band, in eV", "methods_and_checks": ["Plane-wave PAW calculations in VASP 6.6.1 (our patched build) of ordered supercells with the undoped lattice, on r²SCAN's structures (with rVV10 in a layered host), with no spin–orbit coupling. Our own script unfolds their bands onto the host's. The rise of the absorption edge, or of the Fermi level over the valence edge, missed our check: for 10 donors in oxides and GaN, HSE06's was always above the measured one, by a median of 0.24 eV, or 82%, and the meta-GGAs' by 0.23 to 0.29 eV. It had the right order in 39 of the 41 pairs of one lab's samples that differ by over 0.05 eV. Between two shapes of cell, for 120 donors and acceptors in r²SCAN, the dopant's effect on the Fermi level differed by a median of 0.006 eV (2% of its depth), and for one in ten by over 0.04 eV (9%). Its effect on the mass differed by under 4% of the mass for nine in ten."], "members": [{"member": "3.12% of the Si sites (7.3×10²⁰ cm⁻³)", "note": "In HSE06, r²SCAN, TASK and LAK its effect on the Fermi level is uncertain. In HSE06, r²SCAN, TASK and LAK it mixes so much with the band that its mass is rough.", "HSE06": 0.395, "TASK": 0.433, "LAK": 0.371}, {"member": "6.25% of the Si sites (1.5×10²¹ cm⁻³)", "note": "In LAK its effect on the Fermi level is uncertain. In LAK it mixes so much with the band that its mass is rough.", "LAK": 0.702}]}, {"quantity": "the holes' optical mass, in free electron masses", "methods_and_checks": ["Plane-wave PAW calculations in VASP 6.6.1 (our patched build) of ordered supercells with the undoped lattice, on r²SCAN's structures (with rVV10 in a layered host), with no spin–orbit coupling. Our own script unfolds their bands onto the host's. The masses missed our check against measured plasma energies: for 10 pairs of host and dopant, HSE06's median error was 32%, and the meta-GGAs' 19 to 34%. In HSE06, Mo in In₂O₃ got no mass, and counts as a miss. P in Ge was within 1%, Sn in In₂O₃ about 10% too light, C in GaAs 45% too heavy, and Nb in SrTiO₃ 65% too light. Two labs' masses for Al in ZnO themselves differ by a factor of 1.8. Between two shapes of cell, for 120 donors and acceptors in r²SCAN, the dopant's effect on the Fermi level differed by a median of 0.006 eV (2% of its depth), and for one in ten by over 0.04 eV (9%). Its effect on the mass differed by under 4% of the mass for nine in ten."], "members": [{"member": "3.12% of the Si sites (7.3×10²⁰ cm⁻³)", "note": "In HSE06, r²SCAN, TASK and LAK its effect on the Fermi level is uncertain. In HSE06, r²SCAN, TASK and LAK it mixes so much with the band that its mass is rough.", "HSE06": 0.354, "r²SCAN": 0.359, "TASK": 0.34, "LAK": 0.383}, {"member": "6.25% of the Si sites (1.5×10²¹ cm⁻³)", "note": "In LAK its effect on the Fermi level is uncertain. In LAK it mixes so much with the band that its mass is rough.", "LAK": 0.417}]}, {"quantity": "the holes' optical mass over that of the undoped host's rigid bands with as many, less one, in %", "methods_and_checks": ["Plane-wave PAW calculations in VASP 6.6.1 (our patched build) of ordered supercells with the undoped lattice, on r²SCAN's structures (with rVV10 in a layered host), with no spin–orbit coupling. Our own script unfolds their bands onto the host's. Between two shapes of cell, for 120 donors and acceptors in r²SCAN, the dopant's effect on the Fermi level differed by a median of 0.006 eV (2% of its depth), and for one in ten by over 0.04 eV (9%). Its effect on the mass differed by under 4% of the mass for nine in ten."], "members": [{"member": "3.12% of the Si sites (7.3×10²⁰ cm⁻³)", "note": "In HSE06, r²SCAN, TASK and LAK its effect on the Fermi level is uncertain. In HSE06, r²SCAN, TASK and LAK it mixes so much with the band that its mass is rough.", "HSE06": 3.0, "r²SCAN": 5.0, "TASK": 7.0, "LAK": 7.0}, {"member": "6.25% of the Si sites (1.5×10²¹ cm⁻³)", "note": "In LAK its effect on the Fermi level is uncertain. In LAK it mixes so much with the band that its mass is rough.", "LAK": 4.0}]}]}